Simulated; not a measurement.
{"formula": "Sr2AuAl7", "space_group": "P-4m2", "property": "orbital make-up of the electronic states", "method": {"name": "r²SCAN, with Löwdin's projections of the states", "program": "our DFT code", "known_error": "In our tests on 61 crystals, our DFT code and VASP agreed within 0.05 eV on a centre and 1 point on a share nine times in ten, but another choice of orbitals often changes a share by 10 to 60% of itself, and typically moves a centre by 0.1 eV, or by 0.3 for an early metal's d and 0.7 for a metal's p."}, "notes": ["Our DFT code projects the states on free atoms' orbitals, made orthogonal by Löwdin's method, and our own script averages over energy, so counts and shares are approximate.", "A shell's centre is the mean energy of the middle 80% of its filled states, over all its element's atoms, and its marks are the means around their 10% and 90% points. Its count includes its share of the bonds, so a formally empty shell has one too.", "Energies are from the Fermi level, and states are counted down to −12 eV, or −17 for Al 3p. A shell may have gaps between its marks, so its centre is a mean and needn't be a level. Weight in a distant band can pull a mark far out, and the centre too.", "Densities of states are of both spins, and are converged to about 5%, except beside narrow peaks and in dips. Those at the Fermi level are averaged over about 0.1 eV, so beside a steep edge they take in its tail.", "The rest of the states lies in shells that aren't named, such as most elements' outer s, or in no orbital, as between the atoms. Most metals' empty p shells aren't projected on, so their neighbours' counts and shares take in part of that weight.", "The empty d shell of Sr is projected on for the shares, and not for the counts.", "The d shell of Sr is wide enough to take in part of the neighbours' states, so its weight at the Fermi level can be too high.", "These states are calculated without spin–orbit coupling, which would split Au 5d."], "caution": "The crystal's structure or ground state is in some doubt; see the notes after the results.", "values": {"filled_shells": {"Au 5d": {"electrons_per_atom": 9.6, "centre_eV": -5.22, "lower_mark_eV": -6.2, "upper_mark_eV": -3.7}, "Al 3p": {"electrons_per_atom": 2.4, "centre_eV": -2.95, "lower_mark_eV": -6.8, "upper_mark_eV": -0.7}}, "states_at_the_fermi_level_per_eV_per_atom": 0.23, "mean_states_per_eV_per_atom_in_ranges_from_the_fermi_level": {"−1.5 to 0 eV": 0.41, "−0.3 to 0 eV": 0.33, "0 to 0.3 eV": 0.2, "0 to 1.5 eV": 0.32}, "shares_at_the_fermi_level_percent": {"Al 3p": 60, "Sr 4d": 22, "Au 5d": 4, "the rest": 14}, "states_at_the_fermi_level_per_eV_per_atom_of_its_element": {"Sr 4d": 0.25, "Au 5d": 0.081, "Al 3p": 0.19}}, "structure": {"cell": {"a": 4.367, "c": 11.392}, "sites": [["Sr", "2g", 0, 0.5, 0.2461], ["Au", "1a", 0, 0, 0], ["Al", "1b", 0.5, 0.5, 0], ["Al", "1c", 0.5, 0.5, 0.5], ["Al", "1d", 0, 0, 0.5], ["Al", "2g", 0, 0.5, 0.6382], ["Al", "2g", 0, 0.5, 0.8705]], "relaxed_in": "r²SCAN", "starting_structure": "a calculated one from the Alexandria database"}, "ground_state": {"method": "r²SCAN", "program": "our DFT code", "energy_above_hull_meV_per_atom": 44, "magnetic_order": "none"}, "notes_on_the_results": {"notes": ["Within 1.5 eV of the Fermi level the density of states, per eV and atom and averaged over about 0.1 eV, is highest (0.60) at +1.25 eV. Within 1.5 eV of the Fermi level it is lowest (0.20) at +0.15 eV.", "The remaining notes are on the crystal's structure and ground state.", "The crystal lies 44 meV per atom above another structure of this formula, one built by analogy with a form of La₂AuGa₇, in space group P4mm."]}, "run_times": {"this_property": ["Our DFT code, r²SCAN single point with density of states, 2 runs (10 atoms, 192 k-points, 1,350-point k-mesh for the density of states): 12 to 20 s each on 16 vCPUs.", "Of these, the runs added for the analysis of the shells (methods run: r²SCAN) used 3.2 vCPU-minutes.", "Of these, the runs added for the analysis of the Fermi level (methods run: r²SCAN) used 5.3 vCPU-minutes.", "A calculation may also rest on runs that weren't added for it."]}}